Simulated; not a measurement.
{"formula": "CaSn2S5", "space_group": "Pmmn", "property": "refractive index and optical absorption", "method": {"name": "r²SCAN+rVV10 by independent particles, moved to HSE06's gap, without excitons, local fields, phonons or spin–orbit coupling", "program": "dft", "known_error": "In our tests on 54 crystals with direct gaps over 1.2 eV, it missed the refractive index measured below the gap by 3% on average, while Abbe numbers were about a quarter too high, and absorption near the edge was often only half the measured."}, "notes": ["Local fields would lower the index and the absorption most for light polarised perpendicular to its layers. In our tests on four layered semiconductors, that index less the one within the layers was 0.2 to 0.6 too high, so a large birefringence may be half the real one, and a small one many times too small or of the wrong sign.", "The onsets share the error of HSE06's gap. In our tests on 150 semiconductors to which it gave 1 to 4 eV, HSE06 missed the measured gap by 0.3 eV on average, and was up to about 1 eV too narrow in ionic ones.", "The remaining notes are on the crystal's structure and ground state.", "The gap in r²SCAN+rVV10 is typically 20 to 30% too narrow, by our tests."], "caution": "The crystal's structure or ground state is in some doubt; see the notes after the results.", "structure": {"origin_choice": 2, "cell": {"a": 3.815, "b": 17.381, "c": 6.462}, "sites": [["Ca", "2a", 0.25, 0.25, 0.0327], ["Sn", "4e", 0.25, 0.6245, 0.4892], ["S", "2b", 0.25, 0.75, 0.303], ["S", "4e", 0.25, 0.066, 0.6835], ["S", "4e", 0.25, 0.6396, 0.8456]], "relaxed_in": "r²SCAN+rVV10", "starting_structure": "a calculated one from the Alexandria database"}, "values": {"refractive_index_at_long_wavelengths": 2.32, "electronic_permittivity": 5.39, "refractive_index_at_589_nm": 2.5, "refractive_index_at_589_nm_by_polarisation": {"along a": 2.43, "along b": 2.5, "along c": 2.56}, "birefringence_at_long_wavelengths": 0.116, "birefringence_at_589_nm": 0.125, "abbe_number": null, "onset_of_direct_absorption_at_1_per_μm_eV": 2.27, "onset_above_band_gap_eV": 0.07, "onset_of_direct_absorption_at_10_per_μm_eV": 3.44, "direct_absorption_at_589_nm_per_μm": 0, "efficiency_of_an_ideal_solar_cell_0.5_μm_thick_by_direct_absorption_percent": 16.1}, "ground_state": {"method": "r²SCAN+rVV10", "program": "dft", "energy_above_hull_meV_per_atom": 125, "magnetic_order": "none"}, "notes_on_the_results": {"notes": ["Every transition is moved up by 0.62 eV, which makes the least direct gap 2.20 eV, as in HSE06. That is also its band gap.", "The transition across r²SCAN+rVV10's least direct gap, at Γ, is allowed: its Kane energy 2|p|²/m is 1.29 eV, as a mean over polarisations (0.00 along a, 3.9 along b and 0.00 along c). That is summed over the 2 transitions within about 0.03 eV of the lowest.", "Some polarisation reaches 1 per μm at 2.21 eV, and at 2.70 eV all of them do, a spread of 0.49 eV. By axis, it is first reached at 2.31 eV along a, 2.21 eV along b and 2.70 eV along c.", "Up to 9 eV, the mean ε₂, smoothed by 0.1 eV, has a peak of 9.0 at 5.7 eV.", "The mean index rises by 0.1221 from 656 to 486 nm, for an Abbe number of 12.3, which doesn't count, since the crystal absorbs at or near those wavelengths.", "Sunlight (AM1.5G) offers 10.6 mA/cm² above the band gap of 2.20 eV, of which a film 500 nm thick on a mirror, with no reflection at its front, absorbs 9.2. With only the radiative loss of a perfect absorber with that gap, a film's efficiency would be 16.1%.", "The remaining notes are on the crystal's structure and ground state.", "Another structure of this formula, one from the Materials Project in space group Pbam, lies 48 meV per atom below the crystal."]}, "run_times": {"this_property": ["HSE06 single point with band energies (16 atoms, 24 k-points, bands at 4 k-points): 25 s on 16 vCPUs (AMD EPYC).", "r²SCAN+rVV10 single point with independent-particle optics (16 atoms, 48 k-points, 24-point k-mesh for the optics, 155 bands, k·p interpolation between the k-points): 80 s on 4 vCPUs (AMD EPYC).", "r²SCAN+rVV10 single point with independent-particle optics (16 atoms, 48 k-points, 1 k-point for the optics, 39 empty bands): 44 s on 4 vCPUs (AMD EPYC).", "Together these used 15 vCPU-minutes."]}}